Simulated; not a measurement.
{"what": "The passage of one Mn atom through monolayer h-BN with a six-atom hole (one ring).", "series": ["Metals through monolayer h-BN with a six-atom hole (one ring) (the metal changes)", "Mn through openings in monolayer h-BN (the opening changes)", "Mn through sheets with a six-atom hole (one ring) (the sheet changes)"], "method": "Plane-wave PAW DFT in our DFT code, with a smooth cutoff about 510 eV, Gaussian smearing of 0.01 eV, a dipole correction and a search for lower electronic states at each minimum and top. Structures, and every value that names no other method, are from r²SCAN+rVV10 on Γ alone, at its own lattice constant. The values of HSE06+rVV10, rev-vdW-DF2, RPBE are single points at those structures, and not their own minima or saddles. HSE06's rVV10 has our DFT code's own fitted damping. RPBE has no dispersion. The periodic cell is neutral, with one guest, and the sheet free-standing, with no substrate, metal film or field. Energies are static, with no zero-point or thermal terms, and with collinear spin and no spin–orbit coupling.", "search": "The learned potential PET-MAD-S 1.6 proposed the structures: it dropped the atom on up to ten spots of each face (or of one, where they're alike) and put it at 16 random places in the sheet, all within 3.5 Å of the defect's middle. The minima and tops given here were then relaxed in r²SCAN+rVV10, with every atom free and the cell fixed, the tops by a climbing elastic band. The atom was also dropped into the widest channel in r²SCAN+rVV10 itself. The path is the lowest over all those hops, which may be joined through copies by symmetry. Hops that looked far lower than the highest weren't climbed. No path was tried on which the atom stays behind in place of one of the sheet's, so a lower route may exist.", "lab_check": "The barriers are unchecked, as we found no measured one for a metal's passage through a known opening. Against related measurements, mostly on supported sheets or bulk crystals, r²SCAN+rVV10 missed two of our marks. Taking a top under the free atom's energy plus 0.3 eV as passable, it gave 4 of 5 reported outcomes (3 of them inferred with DFT's help), but not the only one that was blocked, Au at bilayer silica. For K on graphene it gave a binding 46% (0.46 eV) stronger, and a height just over 7% lower, than those on graphite, against marks of 25% and 7%. It met our marks on 6 bond lengths in graphene's holes (1.2% off on average; 4 are EXAFS fits of N-doped carbon powders) and on adatoms' sites and magnetism (5 of 6 right, but not Co's site).", "known_errors": "The search can miss a lower path or minimum. A second one, with other random starts and twice the effort, moved 5 of 58 random cases' barriers by over 0.1 eV: one down by 0.4 eV (53%), and four up by 8 to 14%. Another learned potential led DFT to a barrier over 0.1 eV lower in 2 of 27 (by 4 to 5%), and to such a deeper minimum in 1 of 28 (by 7% of its binding). Cells about twice as large moved 10 barriers by 0.05 eV on average (1.5% of their mean, but 45% of the smallest), and their binding energies by up to 7%, though the cases that depend most on the k-mesh weren't among them. In 4 cases VASP, on the same structures, differed by up to 0.02 eV in the barrier (at most 8%) and up to 0.13 eV in the binding energy (29% of that one).", "definitions": "A minimum counts if the guest has pulled none of the sheet's atoms from its place and lies within 4.3 Å of the defect's axis, or else only where no other was found. A landing is the lowest such one that an atom dropped from that side relaxed into, which can lie within the sheet, or at which the proposed paths stopped at over 0.5 Å from the middle on that side, if the way from there has the same top. A barrier is the path's top over that landing, so it leaves out the energy to get away again afterwards. The binding energy is the free atom's and the empty sheet's, less that of the deepest minimum that counts, which needn't lie on the path. A height is over the sheet's middle plane, as that lies about the atom. The solid metal is Mn started in its antiferromagnetic γ form, which in r²SCAN+rVV10 slides to bcc.", "empty_sheet": {"cell": "B33N33", "unstrained_lattice_constant_A": 2.499, "faces_are_alike": true, "widest_straight_channel_radius_to_the_nuclei_A": 2.84, "buckling_A": 0.01, "cell_moment_muB": {"r²SCAN+rVV10": 0.0, "HSE06+rVV10": 0.0, "rev-vdW-DF2": 0.0, "RPBE": 0.0}, "highest_filled_and_lowest_empty_level_from_the_upper_vacuum_eV": {"r²SCAN+rVV10": [-5.41, -2.42], "HSE06+rVV10": [-6.14, -2.23]}, "about": "This is the lowest form that was found from starts near the plain cut. One whose atoms have hopped to other sites could be lower.", "largest_move_as_the_opening_relaxed_A": 0.33}, "free_atom_moment_muB": {"r²SCAN+rVV10": 5.0, "HSE06+rVV10": 5.0, "rev-vdW-DF2": 5.0, "RPBE": 5.0}, "outcome": "From above the atom relaxes as far as it does from below, so no barrier was found on the way in. What holds it back is the depth of its minimum. In r²SCAN+rVV10 the opening holds the atom 4.9 eV more tightly than the perfect sheet does, so getting away costs more than passing.", "energies": {"barrier_from_above_eV": {"r²SCAN+rVV10": 0.0}, "binding_energy_eV": {"r²SCAN+rVV10": 5.04, "HSE06+rVV10": 4.62, "rev-vdW-DF2": 4.85, "RPBE": 4.54}, "deepest_minimum_over_the_solid_metal_eV": {"r²SCAN+rVV10": -1.58}, "deepest_minimum_over_an_adatom_on_the_perfect_sheet_eV": {"r²SCAN+rVV10": -4.87, "HSE06+rVV10": -4.44, "rev-vdW-DF2": -4.69, "RPBE": -4.61}}, "agreement": {"binding_energy": "The 4 functionals span 0.50 eV (10% of r²SCAN+rVV10's value), and agree on the sign."}, "landing_from_above": {"height_A": -0.0, "nearest_neighbours_A": {"N": [1.96]}, "guest_hirshfeld_moment_muB": 4.23, "guest_bader_charge_e": 1.09, "largest_move_of_a_sheet_atom_A": 0.29, "cell_moment_muB": {"r²SCAN+rVV10": 3.0, "HSE06+rVV10": 3.0, "rev-vdW-DF2": 3.0, "RPBE": 3.0}, "highest_filled_and_lowest_empty_level_from_the_upper_vacuum_eV": {"r²SCAN+rVV10": [-5.24, -3.46], "HSE06+rVV10": [-5.8, -3.33]}}, "structures": {"about": "Cartesian positions in Å, from r²SCAN+rVV10, of the guest and of 24 of the sheet's atoms about its way.", "cell": [[14.996, 0.0, 0.0], [-7.498, 12.987, 0.0], [0.0, 0.0, 14.0]], "empty": ["B -1.15 3.59 0.00", "N 0.00 2.84 0.00", "N -1.25 5.06 0.00", "B 2.54 -2.80 0.00", "N 2.46 -1.42 0.00", "B 2.79 1.61 0.00", "N 3.77 0.70 0.00", "B 1.15 3.59 0.00", "N 2.49 2.91 0.01", "N 1.25 5.06 0.00", "B 3.69 -0.80 0.00", "B 5.03 1.44 0.00", "B 3.77 3.64 0.01", "B -5.03 1.44 0.00", "N -3.77 0.70 0.00", "B -2.54 -2.80 0.00", "N -1.28 -3.61 0.00", "B -3.69 -0.80 0.00", "N -2.46 -1.42 0.00", "B -2.79 1.61 0.00", "B -3.77 3.64 -0.01", "N -2.49 2.91 -0.01", "B 0.00 -3.22 0.00", "N 1.28 -3.61 0.00"], "landing_from_above": ["Mn 0.00 0.89 0.00", "B -1.22 3.60 0.00", "N 0.00 2.85 0.00", "N -1.24 5.05 0.00", "B 2.52 -2.79 0.00", "N 2.43 -1.41 0.00", "B 2.52 1.48 0.00", "N 3.72 0.73 0.00", "B 1.22 3.60 0.00", "N 2.49 2.90 0.00", "N 1.24 5.05 0.00", "B 3.67 -0.74 0.00", "B 4.99 1.44 0.00", "B 3.75 3.61 0.00", "B -4.99 1.44 0.00", "N -3.72 0.73 0.00", "B -2.52 -2.79 0.00", "N -1.28 -3.62 -0.01", "B -3.67 -0.74 0.00", "N -2.43 -1.41 0.00", "B -2.52 1.48 0.00", "B -3.75 3.61 0.00", "N -2.49 2.90 0.00", "B 0.00 -3.24 -0.01", "N 1.28 -3.62 -0.01"]}, "run_times": ["relaxation with r²SCAN+rVV10 in our DFT code (2 atoms): 4 s on 8 vCPUs (AMD EPYC).", "starting structures, relaxed by the learned potential PET-MAD-S 1.6 (66 atoms): 75 s on 4 vCPUs (AMD EPYC).", "r²SCAN+rVV10 relaxations in our DFT code, with searches for lower electronic states, 24 runs (66 to 67 atoms): 25 to 624 s each on 16 vCPUs (AMD EPYC, Intel Xeon).", "a search for resting places and paths, by the learned potential PET-MAD-S 1.6 (67 atoms): 92 s on 8 vCPUs (Intel Xeon).", "single points in our DFT code, with searches for lower electronic states, by r²SCAN+rVV10, rev-vdW-DF2, RPBE, 3 runs (1 to 67 atoms): 45 to 103 s each on 16 vCPUs (AMD EPYC).", "HSE06+rVV10 single point in our DFT code, started from r²SCAN+rVV10's, with searches for lower electronic states (67 atoms): 19 s on one H100.", "HSE06+rVV10 single point in our DFT code, started from r²SCAN+rVV10's, with searches for lower electronic states, 2 runs (1 to 66 atoms): 12 to 21 s each on one H200.", "r²SCAN+rVV10 relaxation of the solid metal in our DFT code (2 atoms): 24 s on 8 vCPUs (AMD EPYC)."]}